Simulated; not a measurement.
{"formula": "Zn2In2Bi", "space_group": "P4/mbm", "property": "orbital make-up of the electronic states", "method": {"name": "r²SCAN, with Löwdin's projections of the states", "program": "our DFT code", "known_error": "In our tests on 61 crystals, our DFT code and VASP agreed within 0.05 eV on a centre and 1 point on a share nine times in ten, but another choice of orbitals often changes a share by 10 to 60% of itself, and typically moves a centre by 0.1 eV, or by 0.3 for an early metal's d and 0.7 for a metal's p."}, "notes": ["Our DFT code projects the states on free atoms' orbitals, made orthogonal by Löwdin's method, and our own script averages over energy, so counts and shares are approximate.", "A shell's centre is the mean energy of the middle 80% of its filled states, over all its element's atoms, and its marks are the means around their 10% and 90% points. Its count includes its share of the bonds, so a formally empty shell has one too.", "In our tests against measurement (in arXiv:1505.05245 and arXiv:2007.11150), r²SCAN put the d states of Zn and Cd 1.6 to 3.2 eV too high.", "Energies are from the Fermi level, and states are counted down to −17 eV. A shell may have gaps between its marks, so its centre is a mean and needn't be a level. Weight in a distant band can pull a mark far out, and the centre too.", "Densities of states are of both spins, and are converged to about 5%, except beside narrow peaks and in dips. Those at the Fermi level are averaged over about 0.1 eV, so beside a steep edge they take in its tail.", "The rest of the states lies in shells that aren't named, such as most elements' outer s, or in no orbital, as between the atoms. Most metals' empty p shells aren't projected on, so their neighbours' counts and shares take in part of that weight.", "These states are calculated without spin–orbit coupling, which would split Bi 6p and In 5p."], "structure": {"cell": {"a": 7.486, "c": 4.161}, "sites": [["Zn", "4g", 0.1186, 0.6186, 0], ["In", "4h", 0.3219, 0.8219, 0.5], ["Bi", "2a", 0, 0, 0]], "relaxed_in": "r²SCAN", "starting_structure": "a calculated one from the Alexandria database"}, "values": {"filled_shells": {"Zn 3d": {"electrons_per_atom": 10.0, "centre_eV": -7.66, "lower_mark_eV": -8.0, "upper_mark_eV": -7.4}, "In 5s": {"electrons_per_atom": 1.6, "centre_eV": -4.6, "lower_mark_eV": -7.9, "upper_mark_eV": -1.1}, "In 5p": {"electrons_per_atom": 2.0, "centre_eV": -3.49, "lower_mark_eV": null, "upper_mark_eV": -0.6}, "Bi 6s": {"electrons_per_atom": 1.8, "centre_eV": -10.78, "lower_mark_eV": -12.0, "upper_mark_eV": -4.4}, "Bi 6p": {"electrons_per_atom": 3.4, "centre_eV": -3.06, "lower_mark_eV": -6.9, "upper_mark_eV": -0.6}}, "states_at_the_fermi_level_per_eV_per_atom": 0.36, "mean_states_per_eV_per_atom_in_ranges_from_the_fermi_level": {"−1.5 to 0 eV": 0.42, "−0.3 to 0 eV": 0.41, "0 to 0.3 eV": 0.34, "0 to 1.5 eV": 0.4}, "shares_at_the_fermi_level_percent": {"In 5p": 36, "Bi 6p": 27, "In 5s": 14, "Bi 6s": 2, "Zn 3d": 1, "the rest": 20}, "states_at_the_fermi_level_per_eV_per_atom_of_its_element": {"Zn 3d": 0.007, "In 5s": 0.13, "In 5p": 0.32, "Bi 6s": 0.031, "Bi 6p": 0.48}}, "ground_state": {"method": "r²SCAN", "program": "our DFT code", "energy_above_hull_meV_per_atom": 161, "magnetic_order": "none"}, "notes_on_the_results": {"notes": ["Part of In 5p lies far down, among the s bands, which pull its lower mark down to −9.2 eV, so that isn't given as a value.", "Within 1.5 eV of the Fermi level the density of states, per eV and atom and averaged over about 0.1 eV, is highest (0.48) at +0.40 eV. Within 1.5 eV of the Fermi level it is lowest (0.33) at +0.10 eV."]}, "run_times": {"this_property": ["Our DFT code, r²SCAN single point with density of states (10 atoms, 225 k-points, 1,296-point k-mesh for the density of states): 18 s on 16 vCPUs (Intel Xeon)."]}}